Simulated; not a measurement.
{"material": "amorphous Ti₀.₉Y₀.₁O₁.₉₅ on SiGe₃", "family": "amorphous insulators on silicon, germanium and other cubic channels", "design": {"channel": "SiGe3", "host": "Ti", "guest": "Y", "share": 0.1, "nitrogen": 0}, "what": "one periodic stack of amorphous Ti₀.₉Y₀.₁O₁.₉₅ and SiGe₃(001), with two interfaces", "formula": "Ti37Y4Ge64O96Si24", "method": "A stack is periodic, with two abrupt interfaces on SiGe₃(001), and has no native oxide, interlayer, hydrogen or fixed charge. The insulator has just enough extra anions to take the electrons of the faces' cut bonds. The channel is an unstrained, ordered cell of eight atoms, and not a random alloy. The insulator was melted and quenched between the faces by the learned potential PET-MAD, with every mass set to 25 u, under restraints that keep the channel whole, its back bonds free of anions, the anions apart and the film unpolarised. Then r²SCAN relaxed it for up to about eight steps at one k-point, with the channel's inner planes held, and lined up the two sides by the potentials at their atoms. The insulator's edges are medians over 6 cells of the glass alone, which PET-MAD quenched and r²SCAN relaxed. They are from PBE0 with 1/ε∞ of exact exchange, in one snapshot of PET-MAD's zero-point and 300 K vibrations. The channel's edges are HSE06's at r²SCAN's lattice, with the valence edge raised as spin–orbit coupling raises r²SCAN's. The code is our DFT code, but for the channel's lattice and spin–orbit shift and the glass's ε∞, which are VASP's.", "check_against_measurements": {"summary": "This method failed its check, against internal photoemission from one group on 12 channels and photoemission from seven groups on silicon. Between channels, a change in the insulator's conduction edge over the channel's valence edge was 0.68 eV off (root mean square), where 0.5 was allowed and predicting no change gives 0.70. A change of insulator was 0.69 eV off for electrons, against 0.64, and 0.87 for holes, against 0.92. Without silica, both were about twice as far off as predicting no change. Against internal photoemission, the conduction edges of insulators other than silica lay 0.5 eV too low on silicon, on average, and 0.5 eV too high on germanium. Barriers for holes were 0.7 eV too high on average, and Al₂O₃'s and HfO₂'s on silicon 0.9 to 2.3 eV too high. Nine of the alloy channels weren't compared, SiGe among them. The channel's gap, which the barrier for electrons subtracts, is unchecked, as are the density, the permittivity and the bonds.", "properties": {}}, "caveats": ["The potential feels no long-range field, and it sets where the ions near the interface end up, and so the interface's dipole. Melting eight pairs again in r²SCAN moved their mean barriers by up to 0.7 eV, and the standard errors leave that out.", "A stack has a gap if r²SCAN gives it over 0.3 eV at its one k-point. The others are averaged in, and the mean is unsound if they are the majority.", "By our own rule, a cell is partly crystallised if its cations' strongest Bragg peak is over half a perfect crystal's. Glassy ones have 0.15 to 0.4 of it, and some lie between.", "The hybrid's gaps of these glasses can miss those of real films by about 2 eV either way. Silica's is 9.9 eV against a measured 8.9 (Afanas'ev and Stesmans, 2000)."], "this_stack": {"electron_barrier_ev": 0.741, "hole_barrier_ev": 3.101, "r2scan_gap_at_one_k_point_ev": 0.903}, "mean_of_all_stacks": {"electron_barrier_ev": 0.884, "hole_barrier_ev": 2.958, "percent_with_a_gap": 100.0}, "partly_crystallised": false, "strongest_bragg_peak_of_the_cations": 0.24, "mean_atom_of_the_channel_faces": {"bonds_to_insulator_anions": 2.062, "bonds_to_insulator_cations": 0.0, "bonds_along_the_face": 0.0, "share_with_under_four_bonds": 0.0}, "largest_force_left_ev_angstrom": 0.04, "quench_ps": 13.8, "structure_from_learned_potential": {"lattice_angstrom": [[11.229, 0.0, 0.0], [0.0, 11.229, 0.0], [0.0, 0.0, 31.504]], "sites_fractional": [["Ge", 0.9674, 0.9906, 0.4418], ["Ge", 0.2795, 0.2615, 0.4457], ["Ge", 0.0194, 0.5212, 0.449], ["Ge", 0.219, 0.7599, 0.4493], ["Ge", 0.537, 0.0331, 0.4412], ["Ge", 0.7214, 0.2629, 0.439], ["Ge", 0.4764, 0.4841, 0.4409], ["Ge", 0.7801, 0.7587, 0.442], ["Ge", 0.3794, 0.1236, 0.3984], ["Ge", 0.3633, 0.6395, 0.4048], ["Ge", 0.8631, 0.1357, 0.3992], ["Ge", 0.8819, 0.6178, 0.3976], ["Si", 0.1296, 0.3755, 0.4055], ["Si", 0.1202, 0.8882, 0.3997], ["Si", 0.6122, 0.3855, 0.3927], ["Si", 0.6356, 0.8782, 0.401], ["Si", 0.25, 0.0009, 0.3568], ["Si", 0.2483, 0.5023, 0.3595], ["Si", 0.7502, 0.0011, 0.3558], ["Si", 0.75, 0.5008, 0.3552], ["Ge", 0.0043, 0.255, 0.3589], ["Ge", 0.0045, 0.7541, 0.3559], ["Ge", 0.4979, 0.2496, 0.3532], ["Ge", 0.5019, 0.7532, 0.3594], ["Ge", 0.1264, 0.1236, 0.3119], ["Ge", 0.3736, 0.3764, 0.3119], ["Ge", 0.1264, 0.6236, 0.3119], ["Ge", 0.3736, 0.8764, 0.3119], ["Ge", 0.6264, 0.1236, 0.3119], ["Ge", 0.8736, 0.3764, 0.3119], ["Ge", 0.6264, 0.6236, 0.3119], ["Ge", 0.8736, 0.8764, 0.3119], ["Ge", 0.0014, 0.9986, 0.2663], ["Ge", 0.2486, 0.2514, 0.2663], ["Ge", 0.0014, 0.4986, 0.2663], ["Ge", 0.2486, 0.7514, 0.2663], ["Ge", 0.5014, 0.9986, 0.2663], ["Ge", 0.7486, 0.2514, 0.2663], ["Ge", 0.5014, 0.4986, 0.2663], ["Ge", 0.7486, 0.7514, 0.2663], ["Ge", 0.3736, 0.1236, 0.2218], ["Ge", 0.3736, 0.6236, 0.2218], ["Ge", 0.8736, 0.1236, 0.2218], ["Ge", 0.8736, 0.6236, 0.2218], ["Si", 0.1264, 0.3764, 0.2218], ["Si", 0.1264, 0.8764, 0.2218], ["Si", 0.6264, 0.3764, 0.2218], ["Si", 0.6264, 0.8764, 0.2218], ["Si", 0.2486, 0.9986, 0.1782], ["Si", 0.2486, 0.4986, 0.1782], ["Si", 0.7486, 0.9986, 0.1782], ["Si", 0.7486, 0.4986, 0.1782], ["Ge", 0.0014, 0.2514, 0.1782], ["Ge", 0.0014, 0.7514, 0.1782], ["Ge", 0.5014, 0.2514, 0.1782], ["Ge", 0.5014, 0.7514, 0.1782], ["Ge", 0.1264, 0.1236, 0.1337], ["Ge", 0.3736, 0.3764, 0.1337], ["Ge", 0.1264, 0.6236, 0.1337], ["Ge", 0.3736, 0.8764, 0.1337], ["Ge", 0.6264, 0.1236, 0.1337], ["Ge", 0.8736, 0.3764, 0.1337], ["Ge", 0.6264, 0.6236, 0.1337], ["Ge", 0.8736, 0.8764, 0.1337], ["Ge", 0.0053, 0.9976, 0.0867], ["Ge", 0.252, 0.2447, 0.0869], ["Ge", 0.0047, 0.498, 0.0868], ["Ge", 0.243, 0.7499, 0.0879], ["Ge", 0.5096, 0.9948, 0.0879], ["Ge", 0.7439, 0.2541, 0.0863], ["Ge", 0.5019, 0.4987, 0.0868], ["Ge", 0.7577, 0.7403, 0.0883], ["Ge", 0.3873, 0.1215, 0.0432], ["Ge", 0.3561, 0.6107, 0.0452], ["Ge", 0.8681, 0.1176, 0.0448], ["Ge", 0.8954, 0.6349, 0.0408], ["Si", 0.1278, 0.3693, 0.0429], ["Si", 0.1341, 0.8782, 0.0405], ["Si", 0.6331, 0.39, 0.0389], ["Si", 0.6341, 0.8636, 0.0457], ["Si", 0.2935, 0.9722, 0.0016], ["Si", 0.2651, 0.4646, 0.9971], ["Si", 0.7757, 0.9656, 0.0033], ["Si", 0.7856, 0.4969, 0.9977], ["Ge", 0.9718, 0.2666, 0.0022], ["Ge", 0.0071, 0.7869, 0.9825], ["Ge", 0.4883, 0.2721, 0.9977], ["Ge", 0.4794, 0.7506, 0.0081], ["O", 0.8403, 0.924, 0.8914], ["O", 0.3587, 0.9734, 0.702], ["Ti", 0.6114, 0.2055, 0.8984], ["O", 0.3543, 0.4402, 0.8818], ["O", 0.8838, 0.4662, 0.7174], ["Ti", 0.8815, 0.5946, 0.6695], ["O", 0.382, 0.3729, 0.4623], ["O", 0.9309, 0.8126, 0.7449], ["O", 0.1263, 0.633, 0.4565], ["O", 0.0185, 0.4996, 0.5925], ["Ti", 0.2954, 0.7059, 0.7664], ["Ti", 0.9019, 0.8519, 0.8463], ["Ti", 0.9477, 0.1212, 0.5425], ["O", 0.2001, 0.5055, 0.9536], ["O", 0.7579, 0.5665, 0.9518], ["Ti", 0.6142, 0.628, 0.9225], ["O", 0.975, 0.7051, 0.8574], ["Y", 0.7382, 0.4308, 0.766], ["O", 0.185, 0.5648, 0.7663], ["Ti", 0.8412, 0.9302, 0.6005], ["O", 0.3891, 0.3825, 0.7977], ["Ti", 0.8917, 0.5964, 0.906], ["O", 0.5191, 0.6466, 0.9671], ["Ti", 0.6543, 0.4782, 0.6123], ["Ti", 0.5066, 0.3204, 0.6958], ["Ti", 0.0575, 0.902, 0.7633], ["O", 0.2528, 0.0347, 0.9575], ["Ti", 0.6926, 0.9413, 0.9143], ["O", 0.4814, 0.9656, 0.4865], ["O", 0.9387, 0.6915, 0.6266], ["O", 0.3612, 0.4021, 0.7017], ["O", 0.1363, 0.7733, 0.787], ["O", 0.1097, 0.6864, 0.5638], ["Ti", 0.3087, 0.449, 0.7545], ["O", 0.9431, 0.8608, 0.5626], ["O", 0.4023, 0.5893, 0.7456], ["O", 0.8726, 0.8755, 0.9818], ["O", 0.5586, 0.5301, 0.4862], ["Ti", 0.2381, 0.1788, 0.5487], ["O", 0.55, 0.0709, 0.5721], ["O", 0.3327, 0.8541, 0.8847], ["O", 0.9745, 0.6636, 0.9472], ["O", 0.8849, 0.8651, 0.4603], ["Ti", 0.4288, 0.2203, 0.807], ["O", 0.7607, 0.0628, 0.8055], ["O", 0.528, 0.2203, 0.9465], ["Y", 0.9144, 0.6616, 0.5577], ["Y", 0.4094, 0.5884, 0.6697], ["Ti", 0.0383, 0.4906, 0.7342], ["O", 0.7039, 0.8441, 0.6093], ["O", 0.3064, 0.0103, 0.5566], ["O", 0.319, 0.661, 0.8236], ["O", 0.9868, 0.0704, 0.4889], ["Ti", 0.4562, 0.9683, 0.5433], ["Ti", 0.5131, 0.2107, 0.5991], ["O", 0.3058, 0.1752, 0.8362], ["Ti", 0.2112, 0.9333, 0.9142], ["O", 0.1368, 0.5334, 0.858], ["Ti", 0.7752, 0.7736, 0.7443], ["O", 0.9878, 0.955, 0.8143], ["O", 0.5666, 0.8188, 0.8249], ["O", 0.869, 0.3827, 0.9855], ["Ti", 0.5531, 0.7793, 0.6119], ["O", 0.7939, 0.4892, 0.6381], ["O", 0.9581, 0.0596, 0.7423], ["O", 0.1248, 0.1601, 0.6909], ["O", 0.5386, 0.2775, 0.8503], ["O", 0.7381, 0.5336, 0.5582], ["O", 0.7013, 0.0246, 0.9643], ["O", 0.1879, 0.8163, 0.6252], ["O", 0.3425, 0.1884, 0.7505], ["O", 0.5572, 0.6179, 0.6137], ["O", 0.9714, 0.549, 0.787], ["O", 0.7721, 0.6674, 0.4889], ["O", 0.0533, 0.5811, 0.6862], ["O", 0.0951, 0.0913, 0.5662], ["O", 0.5899, 0.458, 0.9074], ["O", 0.5629, 0.4458, 0.6647], ["Ti", 0.0805, 0.6271, 0.817], ["O", 0.7738, 0.6965, 0.6932], ["O", 0.9907, 0.2117, 0.9498], ["Ti", 0.7109, 0.5155, 0.5027], ["O", 0.2593, 0.5724, 0.629], ["O", 0.8158, 0.0595, 0.5672], ["O", 0.086, 0.1978, 0.7952], ["O", 0.1657, 0.3278, 0.5443], ["O", 0.0983, 0.848, 0.939], ["O", 0.7176, 0.6375, 0.7717], ["O", 0.7765, 0.816, 0.8124], ["Ti", 0.2742, 0.8517, 0.6729], ["O", 0.8509, 0.2808, 0.7833], ["Ti", 0.508, 0.4541, 0.8605], ["O", 0.5963, 0.3167, 0.7419], ["Ti", 0.2063, 0.4446, 0.8984], ["O", 0.9563, 0.18, 0.857], ["O", 0.2279, 0.8337, 0.4966], ["O", 0.6083, 0.3387, 0.5875], ["Y", 0.1499, 0.8797, 0.5582], ["O", 0.6301, 0.7987, 0.921], ["O", 0.3687, 0.3709, 0.9837], ["Ti", 0.0162, 0.0382, 0.6888], ["O", 0.6666, 0.9, 0.7451], ["O", 0.7611, 0.376, 0.4763], ["O", 0.9294, 0.445, 0.8967], ["O", 0.5013, 0.0622, 0.7897], ["O", 0.9227, 0.278, 0.5458], ["O", 0.3716, 0.8489, 0.7834], ["O", 0.4325, 0.7923, 0.6515], ["Ti", 0.906, 0.1446, 0.7977], ["Ti", 0.6607, 0.67, 0.8273], ["Ti", 0.0272, 0.4019, 0.5486], ["Ti", 0.924, 0.2776, 0.9029], ["O", 0.7523, 0.6437, 0.875], ["O", 0.9165, 0.0001, 0.6454], ["O", 0.153, 0.362, 0.7395], ["O", 0.609, 0.0477, 0.8813], ["O", 0.1984, 0.018, 0.7654], ["O", 0.383, 0.8645, 0.986], ["O", 0.2669, 0.7266, 0.706], ["O", 0.3648, 0.235, 0.5791], ["O", 0.1115, 0.9127, 0.7002], ["O", 0.6286, 0.1505, 0.4618], ["Ti", 0.4124, 0.7735, 0.8454], ["O", 0.5128, 0.1998, 0.6568], ["O", 0.2583, 0.1723, 0.4909], ["O", 0.5149, 0.642, 0.8686], ["O", 0.4837, 0.8188, 0.5628], ["O", 0.1447, 0.0277, 0.8753], ["O", 0.1372, 0.2972, 0.8888], ["O", 0.7644, 0.2484, 0.9041], ["Ti", 0.1754, 0.1916, 0.7446], ["Ti", 0.3589, 0.0025, 0.7568], ["Ti", 0.1217, 0.6411, 0.6195], ["O", 0.9733, 0.505, 0.5036], ["Ti", 0.1386, 0.1727, 0.8515], ["Ti", 0.6407, 0.9616, 0.7968], ["O", 0.6209, 0.502, 0.8192]]}, "structure_after_r2scan": {"lattice_angstrom": [[11.229, 0.0, 0.0], [0.0, 11.229, 0.0], [0.0, 0.0, 31.504]], "sites_fractional": [["Ge", 0.9677, 0.9883, 0.442], ["Ge", 0.2812, 0.2618, 0.4462], ["Ge", 0.0206, 0.5247, 0.4482], ["Ge", 0.2173, 0.7572, 0.45], ["Ge", 0.5355, 0.0323, 0.4406], ["Ge", 0.7182, 0.2575, 0.4392], ["Ge", 0.4761, 0.4803, 0.4415], ["Ge", 0.7818, 0.7597, 0.4428], ["Ge", 0.3779, 0.1235, 0.3986], ["Ge", 0.3633, 0.637, 0.4066], ["Ge", 0.8634, 0.1338, 0.4001], ["Ge", 0.8796, 0.6176, 0.3979], ["Si", 0.1307, 0.3761, 0.4068], ["Si", 0.121, 0.8864, 0.4005], ["Si", 0.612, 0.3829, 0.3933], ["Si", 0.6353, 0.8775, 0.4021], ["Si", 0.249, 0.9999, 0.3564], ["Si", 0.249, 0.5021, 0.3597], ["Si", 0.7498, 0.0001, 0.3558], ["Si", 0.7487, 0.4995, 0.355], ["Ge", 0.0045, 0.255, 0.359], ["Ge", 0.0041, 0.7538, 0.3559], ["Ge", 0.4972, 0.2488, 0.3529], ["Ge", 0.501, 0.7521, 0.3597], ["Ge", 0.1264, 0.1236, 0.3119], ["Ge", 0.3736, 0.3764, 0.3119], ["Ge", 0.1264, 0.6236, 0.3119], ["Ge", 0.3736, 0.8764, 0.3119], ["Ge", 0.6264, 0.1236, 0.3119], ["Ge", 0.8736, 0.3764, 0.3119], ["Ge", 0.6264, 0.6236, 0.3119], ["Ge", 0.8736, 0.8764, 0.3119], ["Ge", 0.0014, 0.9986, 0.2663], ["Ge", 0.2486, 0.2514, 0.2663], ["Ge", 0.0014, 0.4986, 0.2663], ["Ge", 0.2486, 0.7514, 0.2663], ["Ge", 0.5014, 0.9986, 0.2663], ["Ge", 0.7486, 0.2514, 0.2663], ["Ge", 0.5014, 0.4986, 0.2663], ["Ge", 0.7486, 0.7514, 0.2663], ["Ge", 0.3736, 0.1236, 0.2218], ["Ge", 0.3736, 0.6236, 0.2218], ["Ge", 0.8736, 0.1236, 0.2218], ["Ge", 0.8736, 0.6236, 0.2218], ["Si", 0.1264, 0.3764, 0.2218], ["Si", 0.1264, 0.8764, 0.2218], ["Si", 0.6264, 0.3764, 0.2218], ["Si", 0.6264, 0.8764, 0.2218], ["Si", 0.2486, 0.9986, 0.1782], ["Si", 0.2486, 0.4986, 0.1782], ["Si", 0.7486, 0.9986, 0.1782], ["Si", 0.7486, 0.4986, 0.1782], ["Ge", 0.0014, 0.2514, 0.1782], ["Ge", 0.0014, 0.7514, 0.1782], ["Ge", 0.5014, 0.2514, 0.1782], ["Ge", 0.5014, 0.7514, 0.1782], ["Ge", 0.1264, 0.1236, 0.1337], ["Ge", 0.3736, 0.3764, 0.1337], ["Ge", 0.1264, 0.6236, 0.1337], ["Ge", 0.3736, 0.8764, 0.1337], ["Ge", 0.6264, 0.1236, 0.1337], ["Ge", 0.8736, 0.3764, 0.1337], ["Ge", 0.6264, 0.6236, 0.1337], ["Ge", 0.8736, 0.8764, 0.1337], ["Ge", 0.0046, 0.9989, 0.0873], ["Ge", 0.251, 0.2452, 0.0874], ["Ge", 0.0028, 0.4992, 0.0871], ["Ge", 0.2427, 0.7509, 0.0885], ["Ge", 0.5077, 0.9959, 0.0885], ["Ge", 0.7435, 0.2554, 0.0869], ["Ge", 0.4998, 0.4995, 0.0874], ["Ge", 0.7571, 0.7421, 0.0887], ["Ge", 0.3847, 0.1219, 0.0432], ["Ge", 0.3545, 0.6114, 0.0453], ["Ge", 0.8667, 0.1192, 0.045], ["Ge", 0.8917, 0.6345, 0.0406], ["Si", 0.1254, 0.3696, 0.0434], ["Si", 0.1339, 0.88, 0.0413], ["Si", 0.6313, 0.3912, 0.0396], ["Si", 0.6335, 0.8658, 0.0463], ["Si", 0.2927, 0.9709, 0.0024], ["Si", 0.2626, 0.464, 0.9981], ["Si", 0.7749, 0.9665, 0.004], ["Si", 0.7814, 0.4972, 0.9986], ["Ge", 0.9695, 0.2682, 0.0027], ["Ge", 0.0032, 0.7803, 0.9875], ["Ge", 0.4879, 0.2733, 0.0001], ["Ge", 0.4807, 0.7508, 0.01], ["O", 0.836, 0.9201, 0.8908], ["O", 0.3508, 0.9671, 0.7011], ["Ti", 0.6043, 0.2082, 0.8994], ["O", 0.3461, 0.4369, 0.8819], ["O", 0.8768, 0.4562, 0.7169], ["Ti", 0.8795, 0.5839, 0.6681], ["O", 0.3857, 0.3687, 0.465], ["O", 0.9233, 0.7978, 0.7492], ["O", 0.1103, 0.6456, 0.4632], ["O", 0.0194, 0.4946, 0.591], ["Ti", 0.2902, 0.6936, 0.7652], ["Ti", 0.8926, 0.8503, 0.8444], ["Ti", 0.9471, 0.1195, 0.5424], ["O", 0.197, 0.5005, 0.954], ["O", 0.752, 0.566, 0.9526], ["Ti", 0.6084, 0.629, 0.9228], ["O", 0.9643, 0.7029, 0.8557], ["Y", 0.7322, 0.4257, 0.7658], ["O", 0.1799, 0.5549, 0.7665], ["Ti", 0.8353, 0.9248, 0.5987], ["O", 0.3792, 0.3726, 0.7963], ["Ti", 0.8863, 0.5971, 0.9064], ["O", 0.5155, 0.6483, 0.9677], ["Ti", 0.6542, 0.471, 0.6085], ["Ti", 0.5069, 0.3152, 0.6924], ["Ti", 0.0518, 0.892, 0.7621], ["O", 0.2545, 0.0289, 0.957], ["Ti", 0.689, 0.9426, 0.9143], ["O", 0.4763, 0.9639, 0.4857], ["O", 0.9391, 0.6793, 0.6253], ["O", 0.3584, 0.389, 0.6996], ["O", 0.132, 0.7642, 0.7872], ["O", 0.1088, 0.6841, 0.5619], ["Ti", 0.3027, 0.4375, 0.7521], ["O", 0.9406, 0.8545, 0.5632], ["O", 0.3956, 0.5776, 0.7429], ["O", 0.8747, 0.8779, 0.9845], ["O", 0.5608, 0.5286, 0.4866], ["Ti", 0.2354, 0.176, 0.5483], ["O", 0.5443, 0.0621, 0.5714], ["O", 0.3192, 0.8468, 0.8834], ["O", 0.9683, 0.6641, 0.947], ["O", 0.8858, 0.8645, 0.4628], ["Ti", 0.4192, 0.2119, 0.8082], ["O", 0.7555, 0.0528, 0.8062], ["O", 0.5258, 0.2223, 0.9484], ["Y", 0.9129, 0.6578, 0.5538], ["Y", 0.4066, 0.5784, 0.6673], ["Ti", 0.0303, 0.4791, 0.7343], ["O", 0.6998, 0.8325, 0.6062], ["O", 0.3012, 0.0083, 0.5575], ["O", 0.3254, 0.6492, 0.8213], ["O", 0.9914, 0.0662, 0.49], ["Ti", 0.4484, 0.963, 0.5415], ["Ti", 0.5098, 0.204, 0.5971], ["O", 0.2974, 0.1674, 0.8378], ["Ti", 0.2025, 0.9278, 0.9152], ["O", 0.1334, 0.5414, 0.8589], ["Ti", 0.7673, 0.7649, 0.7429], ["O", 0.9829, 0.9518, 0.8136], ["O", 0.5587, 0.8188, 0.8259], ["O", 0.868, 0.3858, 0.9872], ["Ti", 0.5494, 0.7694, 0.6081], ["O", 0.7898, 0.4777, 0.6377], ["O", 0.9501, 0.0517, 0.7417], ["O", 0.1203, 0.1473, 0.6906], ["O", 0.5277, 0.2762, 0.8512], ["O", 0.7406, 0.5291, 0.5577], ["O", 0.7035, 0.0244, 0.9642], ["O", 0.1848, 0.8143, 0.6245], ["O", 0.3332, 0.1771, 0.7516], ["O", 0.5521, 0.6087, 0.6101], ["O", 0.9629, 0.5346, 0.7873], ["O", 0.775, 0.6659, 0.49], ["O", 0.0468, 0.573, 0.6879], ["O", 0.0915, 0.0899, 0.568], ["O", 0.5815, 0.4581, 0.908], ["O", 0.5597, 0.4419, 0.6623], ["Ti", 0.0694, 0.6217, 0.8158], ["O", 0.7739, 0.688, 0.6919], ["O", 0.9842, 0.215, 0.9496], ["Ti", 0.7128, 0.5111, 0.5013], ["O", 0.2538, 0.5678, 0.6291], ["O", 0.8147, 0.0559, 0.5668], ["O", 0.0781, 0.1891, 0.7952], ["O", 0.1622, 0.3243, 0.5421], ["O", 0.0999, 0.8409, 0.9436], ["O", 0.7064, 0.633, 0.7707], ["O", 0.7642, 0.8116, 0.8117], ["Ti", 0.2811, 0.842, 0.6699], ["O", 0.8417, 0.2723, 0.7831], ["Ti", 0.5012, 0.4542, 0.8611], ["O", 0.5923, 0.3148, 0.7396], ["Ti", 0.1983, 0.4444, 0.8981], ["O", 0.9475, 0.1781, 0.8568], ["O", 0.2335, 0.8334, 0.4972], ["O", 0.607, 0.3313, 0.585], ["Y", 0.1472, 0.8783, 0.5565], ["O", 0.6285, 0.7996, 0.9225], ["O", 0.3689, 0.3727, 0.9865], ["Ti", 0.0073, 0.0289, 0.6884], ["O", 0.6595, 0.8925, 0.7435], ["O", 0.7593, 0.3694, 0.4773], ["O", 0.9273, 0.4453, 0.8974], ["O", 0.4932, 0.0549, 0.7901], ["O", 0.9169, 0.2755, 0.5473], ["O", 0.3633, 0.8411, 0.7833], ["O", 0.4336, 0.7828, 0.6504], ["Ti", 0.9001, 0.1372, 0.7975], ["Ti", 0.6535, 0.6679, 0.8277], ["Ti", 0.0236, 0.3967, 0.5468], ["Ti", 0.9179, 0.2784, 0.9026], ["O", 0.7446, 0.6432, 0.8752], ["O", 0.9053, 0.9885, 0.6457], ["O", 0.1466, 0.3519, 0.7388], ["O", 0.6018, 0.0506, 0.8836], ["O", 0.1919, 0.0084, 0.7662], ["O", 0.3846, 0.8644, 0.9886], ["O", 0.2645, 0.7226, 0.7053], ["O", 0.3602, 0.2341, 0.5799], ["O", 0.0968, 0.9022, 0.7017], ["O", 0.6251, 0.148, 0.4635], ["Ti", 0.4035, 0.772, 0.8435], ["O", 0.5123, 0.191, 0.6546], ["O", 0.2608, 0.1689, 0.4913], ["O", 0.5106, 0.6419, 0.8691], ["O", 0.4734, 0.8119, 0.5612], ["O", 0.1292, 0.0266, 0.8786], ["O", 0.1287, 0.2974, 0.8875], ["O", 0.7577, 0.2525, 0.9048], ["Ti", 0.1673, 0.1799, 0.7445], ["Ti", 0.3518, 0.9948, 0.7562], ["Ti", 0.1163, 0.6347, 0.6162], ["O", 0.9687, 0.4994, 0.5027], ["Ti", 0.1283, 0.1676, 0.8522], ["Ti", 0.635, 0.9539, 0.7952], ["O", 0.6169, 0.4983, 0.8202]]}, "definitions": "The barrier for holes is the channel's valence edge less the insulator's, and that for electrons is the insulator's conduction edge less the channel's. By our own rule, the glass's valence edge passes over one filled level for every 20 anions, which in oxides usually puts it 0.2 to 0.7 eV under the highest, and with nitrogen can put it further. Its conduction edge passes over up to as many empty levels that are spread over fewer than ten atoms.", "run_times": ["r²SCAN and HSE06 on the channel's crystal in our DFT code (8 atoms): 227 s on 16 vCPUs (AMD EPYC).", "melt, quench and vibrations of the glass with PET-MAD, 6 runs (106 atoms): 1,101 to 1,842 s each on 4 vCPUs (AMD EPYC, Intel Xeon).", "r²SCAN relaxation of the glass in our DFT code, 6 runs (106 atoms): 194 to 820 s each on 16 vCPUs (Intel Xeon).", "levels of the glass in our DFT code, once with HSE06 and twice with dielectric-dependent PBE0, 6 runs (106 atoms): 251 to 844 s each on 16 vCPUs (AMD EPYC, Intel Xeon).", "melt and quench of the insulator on the channel with PET-MAD, 10 runs (225 atoms): 812 to 1,504 s each on 16 vCPUs (AMD EPYC, Intel Xeon).", "r²SCAN relaxation of the stack in our DFT code, 10 runs (225 atoms): 201 to 910 s each on 16 vCPUs (AMD EPYC, Intel Xeon)."]}